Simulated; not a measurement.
{"formula": "C24H18N6O2", "space_group": "P-1", "property": "spin–orbit splittings at the band edges", "method": {"name": "r²SCAN with spin–orbit coupling", "program": "dft", "known_error": "In our tests on 11 semiconductors with no atom heavier than tellurium, r²SCAN's split-off energies were typically 5% under the measured ones (in Carrier and Wei, arXiv:cond-mat/0403409), while its gaps are usually too narrow, and its spin splittings have had only one test against measurement (Sakano et al., arXiv:1205.3005)."}, "notes": ["The bands, and so the gap, were made self-consistent with spin–orbit coupling, with no atom moved.", "The crystal has an inversion, which with time reversal keeps every level twofold, so no band's spins are split.", "Coordinates of k are in the reciprocal axes of the conventional cell."], "caution": "The crystal's structure or ground state is in some doubt; see the notes after the results.", "values": {"r²SCAN_gap_without_the_coupling_eV": 1.76, "r²SCAN_gap_with_the_coupling_eV": 1.76, "valence_top_at": "near k = (−0.02, 0.47, 0.53)", "conduction_bottom_at": "zone-boundary point k = (0.5, 0, 0.5)", "valence_spin_splitting_meV": 0, "valence_spin_splitting_coefficient_α_eV_Å": 0, "conduction_spin_splitting_meV": 0, "conduction_spin_splitting_coefficient_α_eV_Å": 0}, "structure": {"cell": {"a": 5.425, "b": 6.58, "c": 13.503, "alpha": 81.55, "beta": 80.84, "gamma": 72.37}, "sites": [["C", "2i", 0.0298, 0.1921, 0.0721], ["C", "2i", 0.0606, 0.4631, 0.8162], ["C", "2i", 0.0953, 0.2839, 0.7549], ["C", "2i", 0.1776, 0.3778, 0.1808], ["C", "2i", 0.2075, 0.646, 0.9273], ["C", "2i", 0.2234, 0.2064, 0.1254], ["C", "2i", 0.2226, 0.2059, 0.4438], ["C", "2i", 0.2521, 0.4752, 0.8718], ["C", "2i", 0.301, 0.8546, 0.6679], ["C", "2i", 0.3187, 0.028, 0.391], ["C", "2i", 0.3731, 0.3453, 0.4388], ["C", "2i", 0.4371, 0.005, 0.666], ["H", "2i", 0.0329, 0.2369, 0.488], ["H", "2i", 0.1133, 0.8724, 0.7126], ["H", "2i", 0.2073, 0.9163, 0.3913], ["H", "2i", 0.3241, 0.3905, 0.2235], ["H", "2i", 0.306, 0.4836, 0.4815], ["H", "2i", 0.3522, 0.6567, 0.9713], ["H", "2i", 0.4073, 0.0811, 0.1222], ["H", "2i", 0.4354, 0.3488, 0.8733], ["H", "2i", 0.4847, 0.2547, 0.7276], ["O", "2i", 0.0922, 0.7657, 0.2641], ["N", "2i", 0.0936, 0.0114, 0.0187], ["N", "2i", 0.348, 0.1814, 0.7222], ["N", "2i", 0.3942, 0.6834, 0.6163]], "relaxed_in": "r²SCAN+rVV10", "starting_structure": "a measured one from the Crystallography Open Database"}, "ground_state": {"method": "r²SCAN+rVV10", "program": "dft", "energy_above_hull_meV_per_atom": 236, "magnetic_order": "none"}, "notes_on_the_results": {"notes": ["Without the coupling, the valence edge at the zone-boundary point k = (0, 0.5, 0.5) has three levels within 228 meV. With it, the second pair of levels there lies 184 meV lower than the first, and the third 228 meV lower. The closest fit to one threefold level has a split-off energy of under 1 meV. That doesn't count as a value, since unrelated levels can fit so small an energy by chance.", "Without the coupling, the conduction edge isn't a threefold level that lies clear of the other bands, so it gets no split-off energy.", "The remaining notes are on the crystal's structure and ground state.", "Its volume ends 6% smaller than in the measured structure from which it began. The calculation leaves out thermal and zero-point expansion.", "In our tests on crystals of molecules, so narrow a gap in r²SCAN+rVV10 was typically 25 to 40% narrower than HSE06's, which may itself be too narrow."]}, "run_times": {"this_property": ["r²SCAN single point, 2 runs (50 atoms): 9 s (24 k-points) and 13 s (96 k-points) on 16 vCPUs.", "r²SCAN single point with band energies, 3 runs (50 atoms, 24 k-points): from 11 s (bands at 45 k-points) to 24 s (bands at 108 k-points) on 16 vCPUs (Intel Xeon), summing to 53 s.", "r²SCAN+SOC single point with band energies (50 atoms, 24 k-points, with a search for the band edges over many further k-points): 20 s on 16 vCPUs (AMD EPYC).", "Together these used 25 vCPU-minutes."]}}